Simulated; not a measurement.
{"formula": "FeVO4", "space_group": "Cmcm", "property": "refractive index and optical absorption", "method": {"name": "r²SCAN+U by independent particles, moved to HSE06's gap, without excitons, local fields, phonons or spin–orbit coupling", "program": "dft", "known_error": "We have no test on magnets, and in our tests on 54 other crystals with direct gaps over 1.2 eV, it missed the refractive index measured below the gap by 3% on average."}, "notes": ["In a magnet one shift for all transitions is crude, and those within an ion's own shell, which colour many such crystals, are missing.", "The onsets share the error of HSE06's gap. In our tests on 44 magnetic insulators of 3d metals, HSE06 missed the measured gap, mostly an edge of absorption, by 0.7 eV on average, and was usually too wide.", "The remaining notes are on the crystal's structure and ground state.", "In our tests on oxides, the gap in r²SCAN with a U missed measured ones by 0.5 eV on average, and was about as often too wide as too narrow.", "r²SCAN+U can choose the wrong magnetic order, or give one to a crystal that really has none."], "values": {"refractive_index_at_long_wavelengths": 2.22, "electronic_permittivity": 4.94, "refractive_index_at_589_nm": 2.33, "refractive_index_at_589_nm_by_polarisation": {"along a": 2.28, "along b": 2.36, "along c": 2.35}, "birefringence_at_long_wavelengths": 0.079, "birefringence_at_589_nm": 0.082, "abbe_number": 15, "onset_of_direct_absorption_at_1_per_μm_eV": 3.57, "onset_above_band_gap_eV": 0.21, "onset_of_direct_absorption_at_10_per_μm_eV": 3.73, "direct_absorption_at_589_nm_per_μm": 0, "efficiency_of_an_ideal_solar_cell_0.5_μm_thick_by_direct_absorption_percent": 1.0}, "structure": {"cell": {"a": 5.606, "b": 8.256, "c": 6.191}, "sites": [["Fe", "4a", 0, 0, 0], ["V", "4c", 0, 0.3573, 0.25], ["O", "8f", 0, 0.2382, 0.0341], ["O", "8g", 0.2363, 0.977, 0.25]], "relaxed_in": "r²SCAN+U (U = 2.5 eV on Fe and 1 eV on V)", "starting_structure": "a measured one from the Crystallography Open Database"}, "ground_state": {"method": "r²SCAN+U", "program": "dft", "energy_above_hull_meV_per_atom": 4, "magnetic_order": "antiferromagnetic"}, "notes_on_the_results": {"notes": ["Every transition is moved up by 0.94 eV, which makes the least direct gap 3.36 eV, as in HSE06. That is also its band gap.", "The transition across r²SCAN+U's least direct gap is forbidden or nearly so: its Kane energy 2|p|²/m is under 0.01 eV. The first transition at that point whose mean Kane energy is 1 eV or more lies 2.44 eV higher.", "The polarisations' onsets lie close together: their spread, from where one reaches 1 per μm to where all do, is 0.04 eV.", "Up to 10 eV, the mean ε₂, smoothed, has peaks of 3.5 at 4.0 eV, 6.2 at 5.5 eV and 6.5 at 6.2 eV."]}, "run_times": {"this_property": ["HSE06 single point with band energies (24 atoms, 36 k-points, bands at 4 k-points, spin-polarised): 3.4 min on 16 vCPUs (AMD EPYC).", "r²SCAN+U single point with independent-particle optics, 2 runs (24 atoms, 144 k-points, spin-polarised): 26 s (1 k-point for the optics, 73 empty bands) and 11 min (106 empty bands) on 16 vCPUs (AMD EPYC).", "Together these used 3.9 vCPU-hours."]}}